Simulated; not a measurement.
{"step": "RuF5* → RuF4* + F*", "covered_by": "C2H5*, 5 in the cell, or 4.9 a nm²", "face": "Ru(0001)", "about": "Part of a network of reactions for the thermal atomic layer deposition of Ru on itself. The slab was cut from the crystal at rev-vdW-DF2's lattice (a = 2.711, c = 4.276 Å), and is 6.4 Å thick, with its lowest 50% of atoms held. In rev-vdW-DF2's tests of this slab with Cl, CO and an adatom, a finer k-mesh than the energies' moved an energy of adsorption by up to 0.01 eV (0.5%), a wider cell (where the site was the same) by 0.01 eV (0.6%), and more held layers by 0.07 eV (3.3%), where the percentages are of those energies' mean size.", "method": "Plane-wave PAW DFT in our DFT code. rev-vdW-DF2 made the structures and vibrations, from starts that learned potentials proposed, and r²SCAN+rVV10, optB88-vdW and RPBE are single points on those structures. optB88-vdW is close kin to rev-vdW-DF2, so their agreement shows little. RPBE has no dispersion, so it binds large fragments too weakly, to the slab and to each other. A star marks what is adsorbed. Energies are electronic, with no zero-point energy unless they say so. PET-MAD ran with D3 dispersion. The slab is Ru64, with its lowest 32 atoms held, in a cell of 1.02 nm² by 25 Å, with a dipole correction. Its k-mesh is 2×2 shifted for structures and 3×3 shifted for energies, which are extrapolated from a Gaussian smearing of 0.2 eV. Each energy had a search for lower electronic states. rev-vdW-DF2's also tested for a magnet, and the other methods have spin only where it found one. In a bond or a structure the slab's atoms are marked (s) and the layer's (l), and z is from the slab's highest atom under the layer alone. Atoms count as bonded within 1.22 times the sum of their covalent radii plus 0.1 Å, and hollows of different stacking aren't told apart. Wavenumbers are with the slab held still, so by the reduced mass the stretch of a bond to one of its atoms is too low, by up to about half where that atom is much the lighter. The layer is held still too, so the stretch of a heavy atom's bond to one of its light atoms can be several times too low. The layer's copies are spectators, and whatever the equation names is added to them. Every structure has that same count, which stay whole on the slab but are arranged anew, and its energy is taken against the layer alone, as its own search arranged it, which needn't be the lowest way. What is added can squeeze the spectators into the rest of a small cell, which can cost more than on a wide face at this coverage. Only a metal atom that is added, bare or in a complex, may bond to spectators, and not if one of its ligands is their like. Any other bond to one counts as another species, and so as another step. Whether such a layer would form, or last at a process's temperature, isn't tested here. Each reactant and product is at its lowest found, in a cell of its own with the whole layer. But RuF5* was sought by landing the free molecule, so a lower form may lie behind a barrier. A path may pass through such a form, and the values still count from the given one.", "the_layer_alone_in_rev-vdW-DF2": {"copies_by_their_bonds": {"C to 3 Ru; H to 1 Ru": 2, "C to 2 Ru": 1, "C to 3 Ru; H to 1 Ru (×2)": 1, "C to 1 Ru": 1}}, "search": "The learned potential PET-MAD began 18 scans and 40 guesses with the bonds half made, tried tops in 64 further arrangements of the spectators, and refined the lowest. DFT tried 2 of its lowest paths, and a lower one may exist. Moves between sites, of the spectators too, are taken to be faster than the step.", "known_errors": ["Against 15 barriers of small molecules on Ru, Rh, Ir and NiAl, derived from measurements (three are those of functionals that match molecular beams, one of them RPBE), the mean absolute error was 0.41 eV (46% of the mean size) in rev-vdW-DF2, 0.50 (55%) in r²SCAN+rVV10, 0.35 (39%) in optB88-vdW and 0.16 (18%) in RPBE. On average rev-vdW-DF2 put the 7 from the gas 0.56 eV (77%) too low, the 5 splittings on the surface 0.29 eV (31%) too low and the 3 recombinations 0.28 eV (22%) too high. In rev-vdW-DF2, 29 differences between them of over 0.2 eV (0.87 on average) were 58% off, and 86% had the right sign. So rev-vdW-DF2 missed our pass mark (0.2 eV and 25%, with differences under 50% off and 85% right in sign). RPBE met it. Trends between faces are barely tested. No measured case had a halogen, a precursor or a large ligand, or was on Mo or a silicide.", "In all 26 whole reactions that were checked against tabulated enthalpies (of metal halides, carbonyls and RuO₄), all four methods put the way from the gaseous precursor to the film too far uphill, by a mean 1.6 to 1.9 eV a molecule (47% to 57% of the mean size). Their spread doesn't show this error, and how it's shared among the steps is unknown.", "That check is of clean faces. Among spectators only two values were checked, water's binding among O on Ru and CO's barrier to burning among O on Rh (with 0.44 of a layer, against the measured 0.5), and the mean absolute error was 0.18 eV (20% of the mean size) in rev-vdW-DF2, 0.33 (37%) in r²SCAN+rVV10, 0.18 (21%) in optB88-vdW and 0.27 (30%) in RPBE. These are too few for a pass.", "A lower arrangement may exist. A fragment that is no step's reactant has seldom had such a start.", "Of 161 random states and tops on covered faces, a search twice as long from another seed found one lower by over 0.1 eV for 29 (18%), by 1.12 eV at most, and only a higher one for 25. It found one for 1 of the 2 that had none.", "In 14 random cases with no spin in the narrower cells, VASP's r²SCAN+rVV10 gave the saddles' heights over their two ends within 0.008 eV of this program's on average (1.0% of their mean size), and 0.04 eV at worst."], "outcome": "The top is a saddle that was converged on DFT's forces, with a negative curvature along its mode. DFT relaxations from its two sides gave the structures before and after it. Those could stop at 0.05 eV/Å, so either may be a shelf and no true minimum.", "top_above_the_reactants_eV": {"covered": {"rev-vdW-DF2": 0.25, "r²SCAN+rVV10": 0.42, "optB88-vdW": 0.23, "RPBE": 0.17, "range": "0.25 eV, 93% of their mean size (0.19 eV without RPBE)"}, "clean": {"rev-vdW-DF2": 0.29, "r²SCAN+rVV10": 0.39, "optB88-vdW": 0.28, "RPBE": 0.26}}, "top_above_the_free_molecule_eV": {"covered": {"rev-vdW-DF2": -4.15, "r²SCAN+rVV10": -4.46, "optB88-vdW": -4.39, "RPBE": -1.92, "range": "2.54 eV, 68% of their mean size (0.31 eV without RPBE)", "signs": "agree"}, "clean": {"rev-vdW-DF2": -4.14, "r²SCAN+rVV10": -4.52, "optB88-vdW": -4.23, "RPBE": -2.56}}, "rise_of_the_top_from_the_clean_face_eV": {"rev-vdW-DF2": 0.0, "r²SCAN+rVV10": 0.06, "optB88-vdW": -0.15, "RPBE": 0.64, "range": "0.79 eV, 372% of their mean size (0.21 eV without RPBE)", "signs": "differ"}, "rates": {"about": "By transition-state theory, at kT/h over the highest in free energy of the top and the two sides, with no tunnelling, diffusion or count of equivalent paths. Where two fragments meet, a constant is per site, and is to be multiplied by both coverages. The adsorbate's atoms vibrate harmonically on a rigid slab, with imaginary modes and those under 50 cm⁻¹ raised to that, which understates the entropy of what is loosely bound. They leave out the layer's own vibrations and the entropy of its arrangements. The products apart have no energy here, so no rise to them is counted.", "°C": [200, 300, 400], "forward": {"rev-vdW-DF2_zero_point_change_to_the_top_eV": -0.03, "rev-vdW-DF2_prefactor_over_the_top_at_300_°C_per_s": "1.0e+13", "log10_rate_constant_per_s": {"rev-vdW-DF2": [10.6, 11.1, 11.4], "r²SCAN+rVV10": [8.8, 9.6, 10.2], "optB88-vdW": [10.8, 11.3, 11.6], "RPBE": [11.6, 11.9, 12.1], "range": [2.8, 2.3, 1.9], "range_without_RPBE": [2.0, 1.7, 1.4]}}, "from_the_gas": {"about": "Of an ideal gas that is trapped at every collision, and then either leaves or takes this step, on 15 sites a nm². It assumes a free way to where the path begins, which may be a ready hole in the layer, so the real chance may be orders of magnitude lower.", "collisions_per_site_and_s_at_10_Pa": [5800.0, 5200.0, 4800.0], "log10_chance_per_collision_if_the_way_in_is_free": {"rev-vdW-DF2": [0.0, 0.0, 0.0], "r²SCAN+rVV10": [0.0, 0.0, 0.0], "optB88-vdW": [0.0, 0.0, 0.0], "RPBE": [0.0, 0.0, 0.0], "range": [0.0, 0.0, 0.0], "range_without_RPBE": [0.0, 0.0, 0.0]}}}, "in_rev-vdW-DF2": {"apart": {"RuF5*": "Ru to 3 Ru; F to 1 Ru (×4)"}, "along_the_path": {"before": {"eV_against_the_top_on_the_structures_mesh": -0.18, "parting_Ru1–F3_Å": 2.14, "bonded": "Ru to 3 Ru; F to 1 Ru (×4)"}, "top": {"eV_against_the_top_on_the_structures_mesh": 0.0, "parting_Ru1–F3_Å": 2.65, "bonded": "Ru to 3 Ru; F to 1 Ru (×4)"}, "after": {"eV_against_the_top_on_the_structures_mesh": -0.34, "parting_Ru1–F3_Å": 3.11, "bonded": "Ru to 3 Ru; F to 1 Ru (×3); F to 3 Ru"}}, "at_the_top": {"bonds_to_the_slab_Å": {"Ru1–Ru(s)": [2.38, 2.65, 2.72], "F3–Ru(s)": [2.03], "F4–Ru(s)": [2.12], "F5–Ru(s)": [2.12], "F6–Ru(s)": [2.1]}, "own_bonds_Å": {"Ru1–F2": 1.91, "Ru1–F4": 2.07, "Ru1–F5": 2.1, "Ru1–F6": 2.02}, "bader_charge_e": -1.84, "bader_charges_e": {"Ru1": 1.22, "F2": -0.58, "F3": -0.64, "F4": -0.61, "F5": -0.63, "F6": -0.6}, "work_function_eV": {"the_layer_alone": 3.69, "with_it": 5.1}, "wavenumbers_cm-1": "120i 80 94 134 147 154 162 180 230 253 258 313 340 364 379 391 457 563", "to_the_nearest_spectators_Å": ["F3–H(l) 2.08", "F4–H(l) 2.17", "F4–H(l) 2.33"], "structure_Å": "Ru1 0.00 0.00 1.93; F2 0.43 -0.14 3.78; F3 2.26 1.39 1.92; F4 -2.02 -0.42 2.09; F5 -0.08 -2.09 1.97; F6 -0.25 1.99 2.10; Ru(s) -1.73 -0.52 -0.01; Ru(s) 1.17 -0.55 -0.08; Ru(s) -0.26 1.90 0.00; Ru(s) 2.44 1.83 -0.05; Ru(s) -0.25 -2.82 -0.02; H(l) 3.22 3.18 2.35; H(l) -3.94 -0.22 3.08; H(l) -2.41 1.66 3.06"}}, "notes": ["Past the top further bonds part, to give RuF3* + 2 F*, so the path doesn't end at the equation's products."], "doubts": ["The barrier to getting through the layer from the gas has no estimate here, and may be what limits this step."], "run_times": ["a search for a fragment's layers with the learned potential PET-MAD (141 atoms): 2,943 s on 16 vCPUs (AMD EPYC).", "anneals by molecular dynamics, and relaxations with a learned potential, and not DFT (99 atoms): 108 s on one shared H100.", "relaxations with a learned potential, and not DFT (99 atoms): 2 s on one shared H100.", "rev-vdW-DF2 relaxation of a slab in our DFT code, 5 runs (99 atoms): 84 to 579 s each on 16 vCPUs (AMD EPYC, Intel Xeon).", "rev-vdW-DF2 single point on a slab in our DFT code, with a search for lower electronic states, 2 runs (99 atoms): 53 to 268 s each on 16 vCPUs (AMD EPYC, Intel Xeon).", "a search for a fragment's poses with the learned potential PET-MAD (70 atoms): 633 s on 16 vCPUs (AMD EPYC).", "a search for a step's saddles with the learned potential PET-MAD, 2 runs (70 to 105 atoms): 554 to 1,031 s each on 16 vCPUs (AMD EPYC).", "a search for a fragment's poses among spectators with the learned potential PET-MAD (105 atoms): 1,470 s on 16 vCPUs (Intel Xeon).", "rev-vdW-DF2 search for a saddle and its ends in our DFT code, with the learned potential PET-MAD choosing the steps (105 atoms): 1,225 s on 16 vCPUs (AMD EPYC).", "r²SCAN+rVV10 single point on a slab in our DFT code, with a search for lower electronic states, 2 runs (99 to 105 atoms): 129 to 364 s each on 16 vCPUs (AMD EPYC, Intel Xeon).", "optB88-vdW single point on a slab in our DFT code, with a search for lower electronic states, 2 runs (99 to 105 atoms): 46 to 97 s each on 16 vCPUs (AMD EPYC, Intel Xeon).", "RPBE single point on a slab in our DFT code, with a search for lower electronic states, 2 runs (99 to 105 atoms): 39 to 363 s each on 16 vCPUs (AMD EPYC, Intel Xeon).", "rev-vdW-DF2 single point on a slab in our DFT code, with a search for lower electronic states (105 atoms): 407 s on 32 vCPUs (AMD EPYC).", "rev-vdW-DF2 force constants of an adsorbate by finite differences in our DFT code (105 atoms): 2,544 s on 16 vCPUs (Intel Xeon)."]}